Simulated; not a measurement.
{"formula": "Cu2MnTiS4", "space_group": "I-42m", "property": "refractive index and optical absorption", "method": {"name": "r²SCAN by independent particles, moved to HSE06's gap, without excitons, local fields, phonons or spin–orbit coupling", "program": "dft", "known_error": "We have no test on magnets, and in our tests on 54 other crystals with direct gaps over 1.2 eV, it missed the refractive index measured below the gap by 3% on average."}, "notes": ["In a magnet one shift for all transitions is crude, and those within an ion's own shell, which colour many such crystals, are missing.", "The onsets share the error of HSE06's gap. In our tests on 44 magnetic insulators of 3d metals, HSE06 missed the measured gap, mostly an edge of absorption, by 0.7 eV on average, and was usually too wide.", "The remaining notes are on the crystal's structure and ground state.", "r²SCAN can choose the wrong magnetic order, or give one to a crystal that really has none."], "caution": "Some of these results are doubtful; see the notes after them.", "structure": {"cell": {"a": 5.406, "c": 10.54}, "sites": [["Cu", "4d", 0, 0.5, 0.25], ["Mn", "2a", 0, 0, 0], ["Ti", "2b", 0, 0, 0.5], ["S", "8i", 0.2414, 0.2414, 0.3708]], "relaxed_in": "r²SCAN", "starting_structure": "a calculated one from the Alexandria database"}, "values": {"refractive_index_at_long_wavelengths": 2.94, "electronic_permittivity": 8.64, "refractive_index_at_589_nm": 3.76, "refractive_index_at_589_nm_by_polarisation": {"across c": 3.64, "along c": 4.0}, "birefringence_at_long_wavelengths": 0.143, "birefringence_at_589_nm": 0.373, "abbe_number": null, "onset_of_direct_absorption_at_1_per_μm_eV": 2.02, "onset_above_band_gap_eV": 0.1, "onset_of_direct_absorption_at_10_per_μm_eV": 2.3, "direct_absorption_at_589_nm_per_μm": 2.0, "efficiency_of_an_ideal_solar_cell_0.5_μm_thick_by_direct_absorption_percent": 21.7}, "ground_state": {"method": "r²SCAN", "program": "dft", "energy_above_hull_meV_per_atom": 36, "magnetic_order": "antiferromagnetic"}, "notes_on_the_results": {"notes": ["Every transition is moved up by 0.92 eV, which makes the least direct gap 1.93 eV, as in HSE06. That is also its band gap.", "The transition across r²SCAN's least direct gap is weak: its Kane energy 2|p|²/m is 0.18 eV, as a mean over polarisations (0.27 across c and 0.00 along c). That is summed over the 2 transitions within about 0.03 eV of the lowest. The first transition at that point whose mean Kane energy is 1 eV or more lies 1.54 eV higher.", "The polarisations' onsets lie close together: their spread, from where one reaches 1 per μm to where all do, is 0.07 eV.", "Up to 9 eV, the mean ε₂, smoothed, has peaks of 12 at 3.2 eV and 6.0 at 7.5 eV.", "Light of 589 nm lies above the direct gap, so the index there is the real part of a complex one, which we haven't tested and which can change fast with the wavelength. The mean index rises by 0.4341 from 656 to 486 nm, for an Abbe number of 6.4, which doesn't count, since the crystal absorbs at or near those wavelengths.", "Sunlight (AM1.5G) offers 16.3 mA/cm² above the band gap of 1.93 eV, of which a film 500 nm thick on a mirror, with no reflection at its front, absorbs 14.5. With only the radiative loss of a perfect absorber with that gap, a film's efficiency would be 21.7%.", "The order of its spins splits polarisations that the given structure makes alike, so the spread of the onsets is unsure, and the birefringence may owe something to that order.", "The remaining notes are on the crystal's structure and ground state.", "Without a U, the gap in r²SCAN of a compound with moments on an open d shell can be several times too narrow."]}, "run_times": {"this_property": ["HSE06 single point with band energies (16 atoms, 36 k-points, bands at 4 k-points, spin-polarised): 82 s on 16 vCPUs (AMD EPYC).", "r²SCAN single point with independent-particle optics, 2 runs (16 atoms, 128 k-points, spin-polarised): 35 s (1 k-point for the optics, 43 empty bands) and 9.5 min (81 empty bands) on 16 vCPUs (AMD EPYC).", "Together these used 3.0 vCPU-hours."]}}